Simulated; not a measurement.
{"formula": "Rb2ScTe3O12", "space_group": "R-3m", "property": "magnetic ground state among collinear orders", "method": {"name": "r²SCAN", "program": "dft", "known_error": "On oxides and halides that come out as metals without a U in our tests, it told rightly whether a magnet has a net moment or is an antiferromagnet in 25 of 44, and gave moments to 32 of 38 that have no magnetic order. Its competing phases and elements may have used any of our builds. Put on one zero, their energies agreed within 0.13 meV per atom in nine of ten, but about one magnetic run in fifty ended in another state."}, "notes": ["The moments are spins alone, and a site's is that within a sphere whose radius is about 0.4 of its atom's shortest bond.", "A label such as O1 counts that element's sites, in the structure's order.", "The values with spin–orbit coupling rest on a further run, with no atom moved and the spins started along c. All the others leave it out.", "Without a U, r²SCAN can turn an insulating oxide or halide with moments into a metal.", "r²SCAN can give a metal moments that are too large, or that the real one lacks, and can choose the wrong order."], "caution": "Some of these results are doubtful; see the notes after them.", "structure": {"cell": {"a": 7.261, "c": 17.925}, "sites": [["Rb", "6c", 0, 0, 0.3731], ["Sc", "3a", 0, 0, 0], ["Te", "9d", 0.5, 0, 0.5], ["O", "18h", 0.1316, 0.8684, 0.187], ["O", "18h", 0.1368, 0.8632, 0.935]], "relaxed_in": "r²SCAN", "starting_structure": "a calculated one from the Alexandria database"}, "values": {"magnetic_order": "ferromagnetic", "kind_of_order_is_decided_in_this_method": false, "net_moment_μB_per_formula_unit": 1.0, "magnetisation_T": 0.043, "site_moments_μB": {"O1": 0.05, "O2": 0.1}, "spin_polarisation_at_fermi_level_percent": -99, "whole_band_gap_of_the_insulating_spin_eV": 2.72, "with_spin_orbit": {"net_spin_moment_μB_per_formula_unit": 1.0}, "without_it_on_the_same_k_points": {"net_spin_moment_μB_per_formula_unit": 1.0}, "list_of_orders": [{"order": "parallel spins", "energy_meV_per_magnetic_atom": 0}, {"order": "no moments", "energy_meV_per_magnetic_atom": 4.0}]}, "ground_state": {"method": "r²SCAN", "program": "dft", "energy_above_hull_meV_per_atom": 6}, "notes_on_the_results": {"notes": ["By their coarse meshes of k-points, the list's energies can be several meV off.", "The polarisation is averaged over about 0.1 eV, and is negative since it favours the minority spin.", "The magnetic order is undecided, since the lowest states are too close to rank with confidence. One of them has no moments, and the values are for another.", "This is the lowest state found from seven collinear starts. The list's distances and energies, per O, are from rougher runs with fewer k-points, on the structure relaxed from parallel spins. With the two compared states relaxed and with the full k-points, the best other state lies 4.0 meV per O higher.", "The ground state's Fermi level lies about 0.2 eV below a gap of about 2.4 eV, with 1 hole between them for every 18 atoms. It is a half-metal, with its gap in the majority spin."]}}